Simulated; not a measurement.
{"formula": "SiC", "space_group": "P6_3mc", "property": "a dopant's or impurity's charge states, levels and formation energy", "of": {"defect": "interstitial Fe"}, "series": ["Guests between the atoms in SiC (P6_3mc)", "Fe between the atoms in different crystals"], "results": {"r²SCAN": {"method": {"name": "r²SCAN supercell at one k-point, searched from several starting structures in PBEsol, corrected for its size, and set against HSE06's band edges, with the energies of the states that are stable or nearly so from a larger supercell of 184 atoms", "program": "VASP 6.6.1 for the supercells and the alignment of the band edges, and our DFT code for the host's permittivities, gap in HSE06 and competing phases, with our own scripts for the search, the relaxations and the size correction", "known_error": "As it's run here, against 10 measured levels of interstitials (all in Si or Ge), this method was 0.08 eV off on average, or 7% of the gap (18% at worst), where guessing mid-gap is 27% off. Any that it didn't find in the gap (2) count as at its edge. That passed our mark. The tests of the method as it's run here weren't blind: the calculation, and our rules for which values count, were refined after results on those cases had been seen, though nothing was fitted to them. Formation energies were checked only for 8 interstitial 3d metals in Si, and were 0.43 eV (16%) from measured ones on average, and mostly too low.", "formation_energies": "They are VASP's, all lowered by 0.07 eV, which is our DFT code's difference from it on single points at a charge of +1, each with its own elements. That is because VASP's PAW files here are lighter."}, "values": {"host_band_gap_in_HSE06_eV": 3.14, "stable_charges": [2, 1, 0, -1, -2], "transition_levels": [{"charges": "+2/+1", "above_valence_band_eV": 1.31, "below_conduction_band_eV": 1.82}, {"charges": "+1/0", "above_valence_band_eV": 1.68, "below_conduction_band_eV": 1.45}, {"charges": "0/-1", "above_valence_band_eV": 2.44, "below_conduction_band_eV": 0.7}, {"charges": "-1/-2", "above_valence_band_eV": 2.75, "below_conduction_band_eV": 0.39}], "formation_energy_with_fermi_level_at_valence_band_top_eV": {"+3": 2.77, "+2": 2.61, "+1": 3.92, "0": 5.61, "-1": 8.05, "-2": 10.8}, "formation_energy_with_fermi_level_in_mid_gap_eV": 5.49, "growth_for_these_energies": {"favours_the_defect": "most", "chemical_potentials_from_elements_at_0_K_eV": {"Fe": -0.1}, "in_equilibrium_with": ["elemental C", "solid Fe₃Si from our own calculations"]}, "unpaired_electrons": {"+2": 0, "+1": null, "0": 2, "-1": 1, "-2": 0}, "capture_of_a_carrier": {"charge_before": 0, "captures": "hole", "zero_phonon_line_eV": 1.68, "relaxation_energy_eV": 0.45, "mean_phonon_energy_meV": null, "huang_rhys_factor": null, "classical_barrier_to_nonradiative_capture_eV": null, "emission_peak_if_radiative_eV": 1.23, "emission_width_at_300_K_eV": 0.46}}, "bader_charges": {"method": "Bader's partition of r²SCAN's density in our DFT code, on VASP's structures and spins, in units of e. They are usually much smaller than formal charges.", "by_the_cell's_charge": {"+2": {"guest": 0.41, "nearest_neighbours": [{"element": "Si", "count": 3, "mean_charge": 2.85, "in_the_perfect_crystal": 2.89}, {"element": "C", "count": 6, "mean_charge": -2.72, "in_the_perfect_crystal": -2.89}]}, "+1": {"guest": 0.41, "nearest_neighbours": [{"element": "Si", "count": 6, "mean_charge": 2.82, "in_the_perfect_crystal": 2.89}, {"element": "C", "count": 6, "mean_charge": -2.78, "in_the_perfect_crystal": -2.89}]}, "0": {"guest": 0.05, "nearest_neighbours": [{"element": "Si", "count": 3, "mean_charge": 2.78, "in_the_perfect_crystal": 2.89}, {"element": "C", "count": 4, "mean_charge": -2.79, "in_the_perfect_crystal": -2.89}]}, "−1": {"guest": -0.27, "nearest_neighbours": [{"element": "Si", "count": 6, "mean_charge": 2.79, "in_the_perfect_crystal": 2.89}, {"element": "C", "count": 4, "mean_charge": -2.83, "in_the_perfect_crystal": -2.89}]}, "−2": {"guest": -0.56, "nearest_neighbours": [{"element": "Si", "count": 6, "mean_charge": 2.78, "in_the_perfect_crystal": 2.89}, {"element": "C", "count": 4, "mean_charge": -2.87, "in_the_perfect_crystal": -2.89}]}}}, "second_code": {"method": "Our DFT code repeated the stable states in r²SCAN as single points on VASP's structures and spins, with its own PAW files and its own energies of the elements. It then searched each for a lower electronic state, with the spin free and the atoms held. The structures, the band edges, any change in a larger supercell and any hydrogen-like estimate are taken from the first calculation, so those aren't checked.", "levels_above_valence_band": {"(+2/+1)": {"VASP_eV": 1.31, "dft_eV": 1.3, "difference_as_percent_of_the_gap": -0.6}, "(+1/0)": {"VASP_eV": 1.68, "dft_eV": 1.71, "difference_as_percent_of_the_gap": 0.7}, "(0/−1)": {"VASP_eV": 2.44, "dft_eV": 2.46, "difference_as_percent_of_the_gap": 0.4}, "(−1/−2)": {"VASP_eV": 2.75, "dft_eV": 2.75, "difference_as_percent_of_the_gap": 0.2}}, "formation_energy_from_the_elements_in_mid_gap": {"VASP_eV": 5.47, "dft_eV": 5.4, "difference_as_percent": -1.3}, "search_by_charge": {"+2": "It found no state more than 0.05 eV lower.", "+1": "It found no state more than 0.05 eV lower.", "0": "It found no state more than 0.05 eV lower.", "−1": "It found no state more than 0.05 eV lower.", "−2": "It found no state more than 0.05 eV lower."}}, "g0w0": {"method": "Our DFT code ran G₀W₀ from r²SCAN, without spin–orbit coupling, on the host's own cell, with a k-mesh of 6×6×2, and on the defect's closed shells, with the supercell's 96 sites and one k-point. A closed shell's quasiparticle gives the level with the atoms held, and our own code corrects that for the cell's size, taking its charge as a point. VASP's energy of the relaxation that follows is added where an electron leaves, and subtracted where one arrives. A level that takes several electrons at once is the mean of its steps. These levels weren't converged in the cell's size or checked against measurements, and a d or f level can depend strongly on the functional from which G₀W₀ starts.", "host's_gap_eV": 3.47, "levels": {"(−1/−2)": {"r²SCAN's_level_as_percent_of_HSE06's_gap": 88, "G₀W₀'s_level_above_its_valence_band_eV": 2.81, "as_percent_of_its_gap": 81, "steps": [{"from_charge": -2, "to_charge": -1, "G₀W₀'s_level_with_the_atoms_held_eV": 2.57, "r²SCAN's_relaxation_energy_eV": 0.32, "change_in_a_larger_supercell_eV": -0.08}]}}}}, "HSE06": {"method": {"name": "HSE06 supercell at one k-point, with the atoms relaxed from where r²SCAN left them after a search in PBEsol, and also from where the other hybrid did, and corrected for its size, with r²SCAN's changes of energy in a larger supercell of 184 atoms", "program": "Our DFT code, after the semilocal runs in VASP 6.6.1, with our own scripts for the search, the relaxations and the size correction", "known_error": "As it's run here, against 9 measured levels of interstitials (all in Si or Ge), this method was 0.13 eV off on average, or 12% of the gap (28% at worst), where guessing mid-gap is 26% off. Any that it didn't find in the gap (2) count as at its edge. That missed our pass mark, since it lacked over a fifth of the levels. It gave no value for 1 more. The tests of the method as it's run here weren't blind: the calculation, and our rules for which values count, were refined after results on those cases had been seen, though nothing was fitted to them."}, "values": {"host_band_gap_eV": 3.14, "stable_charges": [2, 1, 0, -1, -2], "transition_levels": [{"charges": "+2/+1", "above_valence_band_eV": 0.92, "below_conduction_band_eV": 2.22}, {"charges": "+1/0", "above_valence_band_eV": 2.05, "below_conduction_band_eV": 1.08}, {"charges": "0/-1", "above_valence_band_eV": 2.57, "below_conduction_band_eV": 0.57}, {"charges": "-1/-2", "above_valence_band_eV": 2.88, "below_conduction_band_eV": 0.26}], "capture_of_a_carrier": {"charge_before": 0, "captures": "hole", "zero_phonon_line_eV": 2.05, "relaxation_energy_eV": 0.7, "mean_phonon_energy_meV": null, "huang_rhys_factor": null, "classical_barrier_to_nonradiative_capture_eV": null, "emission_peak_if_radiative_eV": 1.35, "emission_width_at_300_K_eV": 0.54}}}, "DD-RSH-CAM": {"method": {"name": "DD-RSH-CAM supercell at one k-point, with the atoms relaxed from where r²SCAN left them after a search in PBEsol, and also from where the other hybrid did, and corrected for its size, with r²SCAN's changes of energy in a larger supercell of 184 atoms", "program": "Our DFT code, after the semilocal runs in VASP 6.6.1, with our own scripts for the search, the relaxations and the size correction", "known_error": "As it's run here, against 9 measured levels of interstitials (all in Si or Ge), this method was 0.23 eV off on average, or 20% of the gap (54% at worst), and mostly too high, where guessing mid-gap is 26% off. Any that it didn't find in the gap (2) count as at its edge. That missed our pass mark, since it lacked over a fifth of the levels. It gave no value for 1 more. The tests of the method as it's run here weren't blind: the calculation, and our rules for which values count, were refined after results on those cases had been seen, though nothing was fitted to them."}, "values": {"host_band_gap_eV": 3.34, "stable_charges": [3, 2, 1, -1], "further_charges_may_be_stable": true, "transition_levels": [{"charges": "+3/+2", "above_valence_band_eV": 0.12, "below_conduction_band_eV": 3.22}, {"charges": "+2/+1", "above_valence_band_eV": 1.17, "below_conduction_band_eV": 2.17}, {"charges": "+1/-1", "above_valence_band_eV": 3.11, "below_conduction_band_eV": 0.23}], "capture_of_a_carrier": {"charge_before": 2, "captures": "electron", "zero_phonon_line_eV": 2.17, "relaxation_energy_eV": 0.4, "mean_phonon_energy_meV": 92, "huang_rhys_factor": 4.4, "classical_barrier_to_nonradiative_capture_eV": 1.95, "emission_peak_if_radiative_eV": 1.77, "emission_width_at_300_K_eV": 0.46}}}}, "agreement": "The functionals r²SCAN, HSE06 and DD-RSH-CAM agree that this defect can turn positive (a donor level) or negative (an acceptor level), but not on its charges: in r²SCAN and HSE06 it is stable at a charge of +2, +1, 0, −1 and −2; in DD-RSH-CAM at +3, +2, +1 and −1. A level counts here however deep it is, and needn't dope the crystal. Further charges may be stable in DD-RSH-CAM. Of the levels that can be compared, (+2/+1) differs most: r²SCAN, HSE06 and DD-RSH-CAM put it 42%, 29% and 35% of the way up their gaps, and differ by 13% of the gap. These results aren't independent: the hybrids start from r²SCAN's structures and spins, or from each other's, and try no other charge, and r²SCAN takes HSE06's band edges. At a charge of +2 their spins differ, with a net moment of 0 μB in r²SCAN, 0 μB in HSE06 and 4 μB in DD-RSH-CAM.", "formation_energy_from_the_elements_in_mid_gap": {"about": "The guest comes from its element at 0 K, and any atom that it replaces returns to its own, so no compound limits their chemical potentials. The Fermi level is in the middle of HSE06's gap, and each method has its own lowest charge there. The elements have r²SCAN's structures and magnetic orders in each method, but for weak moments and moves worth under 0.05 eV, and any change that r²SCAN found in a larger supercell is added in each. Unless it's noted otherwise, the r²SCAN and rev-vdW-DF2 values are VASP's, shifted by our DFT code's difference from it on single points in r²SCAN. The HSE06 value comes from the same code and supercells as its levels, with no dispersion forces. The rev-vdW-DF2 value comes from single points in VASP on r²SCAN's structures and spins, at each charge within 0.5 eV of the lowest in r²SCAN. HSE06's and rev-vdW-DF2's formation energies haven't been checked against measurements. The charge in mid-gap is +1 in r²SCAN, +1 in HSE06, 0 in rev-vdW-DF2. HSE06's value rests on elemental Fe, and a hybrid is poorly suited to a magnetic metal.", "r²SCAN": {"program": "VASP, shifted towards our DFT code", "charge": 1, "energy_eV": 5.4}, "HSE06": {"program": "our DFT code", "charge": 1, "energy_eV": 5.02, "by_charge_with_fermi_level_at_valence_band_top_eV": {"+2": 2.53, "+1": 3.45, "0": 5.5, "−1": 8.08, "−2": 10.96}}, "rev-vdW-DF2": {"program": "VASP, shifted towards our DFT code", "charge": 0, "energy_eV": 5.19}, "agreement": {"on_the_sign": "they agree", "spread_eV": 0.38, "spread_as_percent_of_the_mean_size": 7}}, "explaining_quantities": {"about": "These are for the first supercell, and the charges that came out stable, except those whose energy is only an estimate. Each functional relaxes from the last one's structure, and stops once it's predicted to gain under 8 meV more (16 in r²SCAN, after its first step), so distances may be a few hundredths of an Å off its own minimum, or still the last one's. One k-point can split bonds that should be equal, by as much as 6% for a soft centre in a narrow gap, and so a splitting of that size doesn't show a real distortion. A guest's move off its site may be false too. Orbitals are Kohn–Sham ones at the supercell's one k-point, which misses the band edges, and count from that functional's own valence-band top with no correction for the cell's charge, so they aren't transition levels. The nearest atoms needn't all be bonded.", "host_band_edges_on_r²SCAN's_structure_with_the_mean_potentials_aligned": {"r²SCAN": {"valence_band_top_eV": 0.0, "conduction_band_bottom_eV": 2.61}, "HSE06": {"valence_band_top_eV": -0.48, "conduction_band_bottom_eV": 2.66}}, "host_static_permittivity_in_r²SCAN_principal_values": [9.8, 9.8, 10.4], "r²SCAN": {"moments_and_shares": "within VASP's atomic spheres", "by_charge": {"+2": {"nearest_atoms_Å": {"Si": [2.1, 2.1, 2.1, 2.61, 2.61, 2.62], "C": [2.13, 2.13, 2.13, 2.18, 2.18, 2.18]}, "largest_move_of_a_host_atom_Å": 0.2, "the_cell's_moment_μB": 0, "highest_filled_orbital": {"eV": -0.28, "percent_on_the_guest": 2}, "lowest_empty_orbital": {"eV": 1.65, "percent_on_the_guest": 72}}, "+1": {"is_settled": false, "nearest_atoms_Å": {"C": [2.07, 2.08, 2.08, 2.4, 2.4, 2.4], "Si": [2.16, 2.17, 2.17, 2.45, 2.45, 2.45]}, "largest_move_of_a_host_atom_Å": 0.15, "the_cell's_moment_μB": 3, "moment_on_the_guest_μB": 2.45, "highest_filled_orbital": {"eV": 0.52, "percent_on_the_guest": 72}, "lowest_empty_orbital": {"eV": 1.84, "percent_on_the_guest": 83}}, "0": {"nearest_atoms_Å": {"C": [1.85, 2.05, 2.05, 2.06], "Si": [2.21, 2.21, 2.24, 2.31]}, "largest_move_of_a_host_atom_Å": 0.13, "the_cell's_moment_μB": 2, "moment_on_the_guest_μB": 1.48, "highest_filled_orbital": {"eV": 0.99, "percent_on_the_guest": 70}, "lowest_empty_orbital": {"eV": 2.13, "percent_on_the_guest": 68}}, "-1": {"nearest_atoms_Å": {"C": [1.94, 2.02, 2.02, 2.06], "Si": [2.19, 2.2, 2.21, 2.26, 2.27, 2.28]}, "largest_move_of_a_host_atom_Å": 0.14, "the_cell's_moment_μB": 1, "moment_on_the_guest_μB": 0.82, "highest_filled_orbital": {"eV": 1.57, "percent_on_the_guest": 70}, "lowest_empty_orbital": {"eV": 2.14, "percent_on_the_guest": 67}}, "-2": {"nearest_atoms_Å": {"C": [2.02, 2.02, 2.02, 2.04], "Si": [2.2, 2.2, 2.2, 2.21, 2.21, 2.21]}, "largest_move_of_a_host_atom_Å": 0.14, "the_cell's_moment_μB": 0, "highest_filled_orbital": {"eV": 1.58, "percent_on_the_guest": 67}, "lowest_empty_orbital": {"eV": 3.05, "percent_on_the_guest": 2}}}}, "HSE06": {"moments_and_shares": "Hirshfeld's and Voronoi's, in our DFT code", "by_charge": {"+2": {"nearest_atoms_Å": {"Si": [2.11, 2.11, 2.11, 2.61, 2.61, 2.61], "C": [2.12, 2.12, 2.12, 2.17, 2.17, 2.17]}, "largest_move_of_a_host_atom_Å": 0.21, "the_cell's_moment_μB": 0, "highest_filled_orbital": {"eV": -0.29, "percent_on_the_guest": 0}, "lowest_empty_orbital": {"eV": 2.69, "percent_on_the_guest": 45}}, "+1": {"nearest_atoms_Å": {"C": [2.07, 2.08, 2.08, 2.37, 2.37, 2.37], "Si": [2.17, 2.17, 2.17, 2.47, 2.47, 2.47]}, "largest_move_of_a_host_atom_Å": 0.17, "the_cell's_moment_μB": 3, "moment_on_the_guest_μB": 2.47, "highest_filled_orbital": {"eV": 0.31, "percent_on_the_guest": 48}, "lowest_empty_orbital": {"eV": 3.11, "percent_on_the_guest": 35}}, "0": {"nearest_atoms_Å": {"C": [1.83, 2.04, 2.04, 2.06], "Si": [2.21, 2.21, 2.23]}, "largest_move_of_a_host_atom_Å": 0.14, "the_cell's_moment_μB": 2, "moment_on_the_guest_μB": 1.56, "highest_filled_orbital": {"eV": 1.0, "percent_on_the_guest": 40}, "lowest_empty_orbital": {"eV": 3.13, "percent_on_the_guest": 27}}, "-1": {"nearest_atoms_Å": {"C": [1.94, 2.01, 2.02, 2.04], "Si": [2.19, 2.2, 2.21, 2.26, 2.27, 2.28]}, "largest_move_of_a_host_atom_Å": 0.13, "the_cell's_moment_μB": 1, "moment_on_the_guest_μB": 0.94, "highest_filled_orbital": {"eV": 1.63, "percent_on_the_guest": 42}, "lowest_empty_orbital": {"eV": 3.16, "percent_on_the_guest": 27}}, "-2": {"nearest_atoms_Å": {"C": [2.01, 2.01, 2.01, 2.02], "Si": [2.19, 2.19, 2.2, 2.2, 2.21, 2.21]}, "largest_move_of_a_host_atom_Å": 0.13, "the_cell's_moment_μB": 0, "highest_filled_orbital": {"eV": 1.57, "percent_on_the_guest": 42}, "lowest_empty_orbital": {"eV": 3.58, "percent_on_the_guest": 0}}}}, "DD-RSH-CAM": {"moments_and_shares": "Hirshfeld's and Voronoi's, in our DFT code", "by_charge": {"+3": {"nearest_atoms_Å": {"C": [1.93, 1.93, 1.93, 1.93], "Si": [2.37, 2.38, 2.38, 2.38, 2.38, 2.38]}, "largest_move_of_a_host_atom_Å": 0.2, "the_cell's_moment_μB": 5, "moment_on_the_guest_μB": 3.58, "highest_filled_orbital": {"eV": -0.34, "percent_on_the_guest": 1}, "lowest_empty_orbital": {"eV": 2.24, "percent_on_the_guest": 34}}, "+2": {"nearest_atoms_Å": {"C": [2.02, 2.07, 2.07, 2.35, 2.36, 2.39], "Si": [2.18, 2.24, 2.24, 2.47, 2.48, 2.5]}, "largest_move_of_a_host_atom_Å": 0.21, "the_cell's_moment_μB": 4, "moment_on_the_guest_μB": 3.29, "highest_filled_orbital": {"eV": -0.27, "percent_on_the_guest": 1}, "lowest_empty_orbital": {"eV": 2.81, "percent_on_the_guest": 45}}, "+1": {"nearest_atoms_Å": {"C": [2.1, 2.1, 2.1, 2.35, 2.35, 2.35], "Si": [2.15, 2.15, 2.15, 2.49, 2.5, 2.5]}, "largest_move_of_a_host_atom_Å": 0.17, "the_cell's_moment_μB": 3, "moment_on_the_guest_μB": 2.68, "highest_filled_orbital": {"eV": 0.26, "percent_on_the_guest": 47}, "lowest_empty_orbital": {"eV": 3.6, "percent_on_the_guest": 6}}, "-1": {"nearest_atoms_Å": {"C": [1.95, 2.01, 2.02, 2.03], "Si": [2.21, 2.22, 2.23, 2.27, 2.28, 2.29]}, "largest_move_of_a_host_atom_Å": 0.14, "the_cell's_moment_μB": 1, "moment_on_the_guest_μB": 1.92, "highest_filled_orbital": {"eV": 2.35, "percent_on_the_guest": 24}, "lowest_empty_orbital": {"eV": 3.61, "percent_on_the_guest": 15}}}}}, "structure": {"host": {"relaxed_in": "r²SCAN", "relaxed_by": "our DFT code", "cell": {"a": 3.078, "c": 10.077}, "sites": [["Si", "2a", 0, 0, 0], ["Si", "2b", "1/3", "2/3", 0.2501], ["C", "2a", 0, 0, 0.1874], ["C", "2b", "1/3", "2/3", 0.4381]], "starting_structure": "a calculated one from the Alexandria database"}, "defect_in_r²SCAN": {"supercell_vectors_Å": [[0.0, 0.0, 10.077], [9.233, 5.331, 0.0], [0.0, 10.662, 0.0]], "the_16_nearest_atoms_from_the_guest_by_charge_Å": {"+2": [["Si", 1.7, 0.98, -0.75], ["Si", -1.7, 0.98, -0.75], ["Si", 0.0, -1.97, -0.75], ["C", -1.53, 0.88, 1.2], ["C", 0.0, -1.77, 1.2], ["C", 1.53, 0.88, 1.2], ["C", -1.52, -0.88, -1.29], ["C", 0.0, 1.75, -1.29], ["C", 1.52, -0.88, -1.29], ["Si", -1.58, -0.91, 1.87], ["Si", 0.0, 1.83, 1.87], ["Si", 1.58, -0.91, 1.87], ["Si", 0.0, 3.56, -0.67], ["Si", 3.08, -1.78, -0.67], ["Si", -3.08, -1.78, -0.67], ["Si", -1.53, -0.88, -3.22]], "+1, not settled": [["C", 1.58, 0.91, 0.99], ["C", -1.58, 0.91, 0.98], ["C", 0.0, -1.83, 0.98], ["Si", 1.65, 0.95, -1.03], ["Si", -1.65, 0.95, -1.03], ["Si", 0.0, -1.91, -1.03], ["C", 0.0, 1.8, -1.59], ["C", 1.55, -0.9, -1.59], ["C", -1.56, -0.9, -1.59], ["Si", 0.0, 1.84, 1.62], ["Si", 1.59, -0.92, 1.62], ["Si", -1.6, -0.92, 1.62], ["Si", 0.0, 3.56, -0.94], ["Si", 3.08, -1.79, -0.94], ["C", 0.0, 3.57, 0.95], ["C", 3.09, -1.79, 0.95]], "0": [["C", -1.52, -0.87, 0.59], ["C", 0.12, 1.96, 0.59], ["C", 1.76, -0.87, 0.59], ["C", 0.12, 0.07, -2.06], ["Si", 0.18, -1.81, 1.26], ["Si", -1.48, 1.06, 1.26], ["Si", -1.48, -0.85, -1.45], ["Si", 1.69, 0.98, 1.22], ["Si", 1.7, -0.84, -1.36], ["Si", 0.12, 1.89, -1.36], ["C", 0.12, -1.72, 3.11], ["C", -1.43, 0.97, 3.11], ["C", 0.12, -3.52, 0.56], ["C", -2.99, 1.87, 0.56], ["C", -1.43, -2.62, -1.98], ["C", -2.99, 0.07, -1.98]], "-1": [["C", -1.62, -0.92, 0.55], ["C", 0.03, 1.93, 0.59], ["C", 1.69, -0.93, 0.6], ["C", 0.02, 0.02, -2.06], ["Si", 0.07, -1.79, 1.25], ["Si", -1.53, 0.96, 1.26], ["Si", 1.59, 0.92, 1.23], ["Si", -1.56, -0.9, -1.37], ["Si", 1.6, -0.88, -1.34], ["Si", 0.04, 1.84, -1.35], ["C", 0.03, -1.76, 3.12], ["C", -1.51, 0.91, 3.12], ["C", 0.04, -3.54, 0.58], ["C", -3.05, 1.81, 0.58], ["C", 1.58, 0.91, 3.11], ["C", -3.06, 0.03, -1.96]], "-2": [["C", -1.65, -0.96, 0.66], ["C", 0.01, 1.91, 0.66], ["C", 1.66, -0.95, 0.66], ["C", 0.01, 0.0, -2.04], ["Si", -1.56, 0.9, 1.26], ["Si", 0.0, -1.8, 1.26], ["Si", 1.57, 0.9, 1.26], ["Si", -1.55, -0.9, -1.28], ["Si", 0.01, 1.8, -1.29], ["Si", 1.56, -0.9, -1.28], ["C", -3.08, 1.78, 0.61], ["C", -1.54, 0.89, 3.15], ["C", 0.0, -1.78, 3.15], ["C", 0.01, -3.56, 0.62], ["C", 1.55, 0.89, 3.15], ["C", -3.08, 0.0, -1.91]]}}}, "notes": {"on all the methods": ["Charges from +4 to −2 were calculated, in a supercell of 96 atoms whose images lie 10.1 Å apart. There, at one mean-value k-point, away from Γ, VASP relaxed 124 defect structures with PBEsol, and then, with r²SCAN, the best at each charge that the defect held. A relaxation stops, often at its first step in the second functional, once it is predicted to gain under 4 meV more in the first or 8 meV in the second (16 after its first step), and that gain is counted. One that runs out of steps may have up to 50 meV left. The size correction (after Kumagai and Oba) uses a static permittivity of 9.8 to 10.4 by axis. Of the structures in PBEsol, 60 began from random places, at charges of +2, +1, 0, −1 and −2. Where PBEsol left other forms near the best there, the lowest few were relaxed in r²SCAN too. Last, ten in PBEsol began from the best structure of a nearby charge, which led to a lower state at a charge of +3. That stage, with its finds carried to nearby charges, lowered the first supercell's own state by 0.52 eV at +3.", "Only its likeliest places and some random ones were calculated, so a lower one may have been missed.", "A guest that takes a host atom's site, and leaves that atom between the others, can count as this defect too, but the search often misses such forms. The values aren't compared with those of the two as separate defects, which may cost less.", "Only the nearest neighbours are listed, so longer bonds may be left out.", "Every value leaves out spin–orbit coupling, which in r²SCAN hardly changes the host's gap.", "The host was relaxed with its symmetry kept. On a coarser k-mesh that both codes took, VASP's gap with the supercell's PAW files differs from our DFT code's in HSE06 by +0.004 eV (+0.1%), and in DD-RSH-CAM by +0.027 eV (+0.8%).", "DD-RSH-CAM's share of exact exchange comes from the electronic permittivity in r²SCAN, and wasn't made self-consistent. Fitted to the screening in the random-phase approximation on r²SCAN's bands, its inverse range is 1.45 Å⁻¹.", "The search can still miss a lower structure. In 91 settled defects of a random sample, twelve further random starting structures at each charge that they held lowered the least energy at some Fermi level by over 0.1 eV in 11, in r²SCAN's first supercell. The median of those falls was 0.4 eV (17% of the gap), and the largest 1.9 eV. Counting unstable charges too, 27 of 424 states fell by over 0.1 eV. This record's values include no such further random structures.", "To scale any error here, 0.1 eV is 3.2% of this crystal's gap in HSE06. The tests and other runs of ours that the methods' notes cite mostly used earlier builds of the programs."], "on r²SCAN": ["Aligned by the mean electrostatic potential, HSE06's valence-band top lies 0.48 eV below r²SCAN's, and its conduction-band bottom 0.05 eV above r²SCAN's, whose gap is 2.61 eV with the supercell's settings. Unless it is said below, a deep level stays put while those edges move, so its depth changes by that edge's shift.", "With r²SCAN, VASP also relaxed the states that are stable or nearly so in a larger supercell, of 184 atoms whose images lie 13.0 Å apart, and corrected them likewise. That changed their energies by −0.10 eV at +3, −0.06 eV at +2, −0.01 eV at +1, +0.02 eV at 0, −0.01 eV at −1 and −0.09 eV at −2. The results include those changes, while the structures and the relaxation that follows a capture are the first cell's. Any other charge takes the change of the nearest one that was repeated. Counting from the valence-band top, the first cell alone gave (+2/+1) at 1.27 eV; (+1/0) at 1.65 eV; (0/−1) at 2.48 eV; (−1/−2) at 2.82 eV.", "At a charge of +2, it has 3 Si at 2.10 Å and 6 C at 2.13 to 2.18 Å. At a charge of +1, with three unpaired electrons and 89% of the atoms' spin on one Fe, it has 6 C at 2.07 to 2.40 Å and 6 Si at 2.16 to 2.45 Å. At a charge of 0, with two unpaired electrons and 83% of the atoms' spin on one Fe, it has 4 C at 1.85 to 2.06 Å and 3 Si at 2.21 to 2.24 Å. At a charge of −1, with one unpaired electron and 82% of the atoms' spin on one Fe, it has 4 C at 1.94 to 2.06 Å and 6 Si at 2.19 to 2.28 Å. At a charge of −2, it has 4 C at 2.02 Å and 6 Si at 2.20 Å.", "From its element at 0 K, whatever else that would form, it costs 0.09 eV less.", "At a charge of 0 the defect can capture a hole from the valence-band top, which frees 1.68 eV. The atoms then rearrange, by 15.9 amu^½ Å in mass-weighted distance, and give 0.45 eV to phonons, so the emission peaks at 1.23 eV. Of that relaxation, 0.10 eV is the correction for the cell's size, mostly for the ions' polarisation beyond it. The motion and its forces are only those within the cell. An atom moves by 1.5 Å or more, even to the nearest copy of the final structure. Any error in HSE06's gap passes into these energies. One pair of parabolas doesn't describe so long a move, so the phonons' energy, the Huang–Rhys factor and the barrier can't be trusted. This isn't the light of a transition within Fe's own d or f shells, which wasn't calculated. In our tests of an earlier version of this method in GaN, emission peaks were 0.15 to 0.9 eV too low, or 4 to 26% of its gap.", "Where Fe has a partly filled d or f shell, its levels are less sure, since r²SCAN misplaces such a shell. The spin isn't settled, since in the first supercell, with one unpaired electron the charge of +1 lies only about 0.15 eV higher than with three.", "With the Fermi level at the valence-band top, the formation energy is 4.58 eV at a charge of +4. By these runs that charge is never stable, and in a larger cell the defect may not keep it.", "The size correction reaches 2.1 eV in the first supercell, so the energy at a charge of +3 is less sure. HSE06 often makes so wide a gap too narrow, by a few tenths of an eV or, in the widest, by over 2 eV, so levels may lie further from one edge or both than is given, and one just inside the true gap may be missed. The edges' error also passes into the formation energies of charged states, and of those with a shallow or localised carrier.", "The chemical potentials rest on energies at 0 K in r²SCAN, by our DFT code, of the elements, the host and any competing phases, each relaxed within its symmetry and searched for lower magnetic states in small cells. Those phases were picked from lists of known and predicted crystals by earlier calculations and learned potentials' estimates, so one may have been missed. Unmeasured cells that seem to be only the host with a little of the guest weren't counted."], "on HSE06": ["Our DFT code then relaxed the perfect cell and ten of the defect's structures in HSE06, on the same lattice. The perfect cell's atoms hardly moved. The valence-band top and the gap of 3.14 eV are HSE06's by our DFT code for the crystal's own cell, whose atoms were relaxed likewise, but on a k-mesh and with its symmetry kept. That hardly changed the gap.", "At each structure's end our DFT code searched for a lower electronic state, with the net spin free. The atoms were held in that search, so it can miss a state that is lower only once they have moved. For the states that count it found none more than 0.03 eV lower.", "At a charge of +2 the defect was also relaxed from the structure and spin that it has in DD-RSH-CAM, which gave no clearly lower state that it holds tightly. At a charge of −2 the defect was also relaxed from the structure and spin that it has in DD-RSH-CAM, which gave no clearly lower state that it holds tightly.", "With r²SCAN, VASP also relaxed the states that are stable or nearly so in a larger supercell, of 184 atoms whose images lie 13.0 Å apart, and corrected them likewise. That changed their energies by −0.10 eV at +3, −0.06 eV at +2, −0.01 eV at +1, +0.02 eV at 0, −0.01 eV at −1 and −0.09 eV at −2. HSE06 wasn't run in that cell, and its energies at those charges are given the same changes. Any other charge takes the change of the nearest one that was repeated.", "As the Fermi level rises through the gap, the defect's charge goes from +2 to +1, then 0, then −1, then −2. (+2/+1) lies 0.92 eV above the valence-band top and 2.22 eV below the conduction-band bottom. (+1/0) lies 2.05 eV above the valence-band top and 1.08 eV below the conduction-band bottom. (0/−1) lies 2.57 eV above the valence-band top and 0.57 eV below the conduction-band bottom. (−1/−2) lies 2.88 eV above the valence-band top and 0.26 eV below the conduction-band bottom.", "Counting from the valence-band top, the study from r²SCAN's energies, in the same gap, has (+2/+1) at 1.31 eV; (+1/0) at 1.68 eV; (0/−1) at 2.44 eV; (−1/−2) at 2.75 eV.", "At a charge of +2, it has 3 Si at 2.11 Å and 6 C at 2.12 to 2.17 Å. At a charge of +1, with three unpaired electrons and 82% of the atoms' spin on one Fe, it has 6 C at 2.07 to 2.37 Å and 6 Si at 2.17 to 2.47 Å. At a charge of 0, with two unpaired electrons and 78% of the atoms' spin on one Fe, it has 4 C at 1.83 to 2.06 Å and 3 Si at 2.21 to 2.23 Å. At a charge of −1, with one unpaired electron and 82% of the atoms' spin on one Fe, it has 4 C at 1.94 to 2.04 Å and 6 Si at 2.19 to 2.28 Å. At a charge of −2, it has 4 C at 2.01 Å and 6 Si at 2.20 Å.", "In HSE06 some of the charge is in a band at a charge of +4, so that state is left out.", "The defect's own relaxation in HSE06 gained 0.01 eV at +3, 0.02 eV at +2, 0.02 eV at +1, 0.01 eV at 0, 0.01 eV at −1 and 0.01 eV at −2.", "At a charge of 0 the defect can capture a hole from the valence-band top, which frees 2.05 eV. The atoms then rearrange, by 15.8 amu^½ Å in mass-weighted distance, and give 0.70 eV to phonons, so the emission peaks at 1.35 eV. Of that relaxation, 0.10 eV is the correction for the cell's size, mostly for the ions' polarisation beyond it. The motion and its forces are only those within the cell. An atom moves by 1.5 Å or more, even to the nearest copy of the final structure. Any error in HSE06's gap passes into these energies. One pair of parabolas doesn't describe so long a move, so the phonons' energy, the Huang–Rhys factor and the barrier can't be trusted. This isn't the light of a transition within Fe's own d or f shells, which wasn't calculated. This hybrid's light, as it's calculated here, wasn't checked against measurement.", "Where Fe has a partly filled d or f shell, its levels are less sure, since its starting structures and spins come from semilocal functionals, and a hybrid too can misplace such a shell. That near the conduction-band bottom, and at so high a charge, (−1/−2) may not lie in the gap at all, given the error of the correction for the cell's size.", "HSE06 often makes so wide a gap too narrow, by a few tenths of an eV or, in the widest, by over 2 eV, so levels may lie further from one edge or both than is given, and one just inside the true gap may be missed."], "on DD-RSH-CAM": ["Our DFT code then relaxed the perfect cell and ten of the defect's structures in DD-RSH-CAM, on the same lattice. The perfect cell's atoms hardly moved. The valence-band top and the gap of 3.34 eV are DD-RSH-CAM's by our DFT code for the crystal's own cell, whose atoms were relaxed likewise, but on a k-mesh and with its symmetry kept. That hardly changed the gap. DD-RSH-CAM's share of exact exchange falls from 100% at short range to 15% at long range, which is the inverse of the crystal's electronic permittivity, and is half way between at 0.3 Å.", "At each structure's end our DFT code searched for a lower electronic state, with the net spin free. The atoms were held in that search, so it can miss a state that is lower only once they have moved. At a charge of +2 the state that counts is that search's, with four unpaired electrons, and lies 0.83 eV below the state with no net spin from which the search began, which is part of its gain on relaxing. At a charge of −2 the state that counts is that search's, with opposed moments and no net spin, and lies 0.36 eV below the state with no net spin from which the search began, which is part of its gain on relaxing.", "At a charge of +2 the defect was also relaxed from the structure and spin that it has in HSE06, which gave no clearly lower state that it holds tightly. At a charge of −2 the defect was also relaxed from the structure and spin that it has in HSE06, which gave no clearly lower state that it holds tightly.", "With r²SCAN, VASP also relaxed the states that are stable or nearly so in a larger supercell, of 184 atoms whose images lie 13.0 Å apart, and corrected them likewise. That changed their energies by −0.10 eV at +3, −0.06 eV at +2, −0.01 eV at +1, +0.02 eV at 0, −0.01 eV at −1 and −0.09 eV at −2. DD-RSH-CAM wasn't run in that cell, and its energies at those charges are given the same changes. Any other charge takes the change of the nearest one that was repeated.", "As the Fermi level rises through the gap, the defect's charge goes from +3 to +2, then +1, then −1. (+3/+2) lies 0.12 eV above the valence-band top and 3.22 eV below the conduction-band bottom. (+2/+1) lies 1.17 eV above the valence-band top and 2.17 eV below the conduction-band bottom. (+1/−1) lies 3.11 eV above the valence-band top and 0.23 eV below the conduction-band bottom. It takes more than one electron at once, but there the charge 0 lies 0.03 eV higher, so near that a negative U isn't shown.", "Counting from the valence-band top, the study from r²SCAN's energies, in HSE06's gap of 3.1 eV, has (+2/+1) at 1.31 eV; (+1/0) at 1.68 eV; (0/−1) at 2.44 eV; (−1/−2) at 2.75 eV. That puts (+2/+1) 1.82 eV, (+1/0) 1.45 eV, (0/−1) 0.70 eV and (−1/−2) 0.39 eV below HSE06's conduction-band bottom.", "At a charge of +2, with four unpaired electrons and 82% of the atoms' spin on one Fe, it has 6 C at 2.02 to 2.39 Å and 3 Si at 2.18 to 2.24 Å. At a charge of +3, with five unpaired electrons and 72% of the atoms' spin on one Fe, it has 4 C at 1.93 Å. At a charge of +1, with three unpaired electrons and 89% of the atoms' spin on one Fe, it has 6 C at 2.10 to 2.35 Å and 6 Si at 2.15 to 2.50 Å. At a charge of −1, with one unpaired electron and 67% of the atoms' spin on one Fe, it has 4 C at 1.95 to 2.03 Å and 6 Si at 2.21 to 2.29 Å.", "In DD-RSH-CAM some of the charge is in a band at a charge of +4, so that state is left out.", "The defect's own relaxation in DD-RSH-CAM gained 0.03 eV at +3, 0.86 eV at +2, 0.03 eV at +1, 0.01 eV at 0, 0.04 eV at −1 and 0.38 eV at −2.", "At a charge of +2 the defect can capture an electron from the conduction-band bottom, which frees 2.17 eV. The atoms then move, by 0.8 amu^½ Å in mass-weighted distance, and give 0.40 eV to phonons, so the emission peaks at 1.77 eV. Of that relaxation, 0.10 eV is the correction for the cell's size, mostly for the ions' polarisation beyond it. The motion and its forces are only those within the cell. By the forces that set off that motion, the phonons' mean energy is 92 meV, and so the Huang–Rhys factor is 4.4. That makes the band 0.45 eV wide at half its height in the cold, and 0.46 eV at 300 K. The two states' parabolas cross 2.0 eV up, which is the classical barrier to capture without light. Any error in DD-RSH-CAM's gap passes into these energies. Stiff modes rule the phonons' mean energy, so the Huang–Rhys factor is a lower bound. This isn't the light of a transition within Fe's own d or f shells, which wasn't calculated. This hybrid's light, as it's calculated here, wasn't checked against measurement.", "Where Fe has a partly filled d or f shell, its levels are less sure, since its starting structures and spins come from semilocal functionals, and a hybrid too can misplace such a shell. That near the valence-band top, and at so high a charge, (+3/+2) may not lie in the gap at all, given the error of the correction for the cell's size."]}, "run_times": ["HSE06 single point, with a search for lower states, in our DFT code (96 atoms): 147 s on 8 vCPUs (AMD EPYC).", "HSE06 relaxation, with a search for lower states, in our DFT code, 2 runs (96 to 97 atoms): 65 to 337 s each on 8 vCPUs (AMD EPYC).", "HSE06 band edges of the host in our DFT code, 2 runs (8 atoms): 6 to 9 s each on 16 vCPUs (AMD EPYC).", "HSE06 relaxation of the host's own cell in our DFT code (8 atoms): 11 s on 8 vCPUs (AMD EPYC).", "HSE06 relaxation, with a search for lower states, in our DFT code, 9 runs (97 atoms): 17 to 33 s each on one H200.", "DD-RSH-CAM single point, with a search for lower states, in our DFT code (96 atoms): 237 s on 8 vCPUs (AMD EPYC).", "DD-RSH-CAM relaxation, with a search for lower states, in our DFT code, 2 runs (96 to 97 atoms): 75 to 342 s each on 8 vCPUs (AMD EPYC).", "DD-RSH-CAM band edges of the host in our DFT code, 2 runs (8 atoms): 7 to 9 s each on 16 vCPUs (AMD EPYC).", "DD-RSH-CAM relaxation of the host's own cell in our DFT code (8 atoms): 19 s on 8 vCPUs (AMD EPYC).", "DD-RSH-CAM relaxation, with a search for lower states, in our DFT code, 9 runs (97 atoms): 33 to 131 s each on one H200.", "HSE06 single point, with a search for lower states, in our DFT code (97 atoms): 24 s on one H200.", "DD-RSH-CAM single point, with a search for lower states, in our DFT code (97 atoms): 26 s on one H200.", "HSE06 single point of a reference in our DFT code (1 atoms): 43 s on 8 vCPUs (AMD EPYC).", "r²SCAN single point, with a search for lower states, in our DFT code, 6 runs (96 to 97 atoms): 34 to 131 s each on 8 vCPUs (AMD EPYC, Intel Xeon).", "r²SCAN single point of a reference in our DFT code (1 atoms): 4 s on 8 vCPUs (AMD EPYC).", "G₀W₀ of the host in our DFT code (8 atoms): 16 s on 16 vCPUs (AMD EPYC).", "G₀W₀ of a doped supercell in our DFT code (97 atoms): 72 s on 16 vCPUs (Intel Xeon)."]}